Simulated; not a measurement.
{"formula": "K3ReO2(CN)4", "space_group": "P-1", "property": "spin–orbit splittings at the band edges", "method": {"name": "r²SCAN with spin–orbit coupling", "program": "dft", "known_error": "In our tests on 11 semiconductors with no atom heavier than tellurium, r²SCAN's split-off energies were typically 5% under the measured ones (in Carrier and Wei, arXiv:cond-mat/0403409), while its gaps are usually too narrow, and its spin splittings have had only one test against measurement (Sakano et al., arXiv:1205.3005)."}, "notes": ["The bands, and so the gap, were made self-consistent with spin–orbit coupling, with no atom moved.", "The crystal has an inversion, which with time reversal keeps every level twofold, so no band's spins are split.", "Coordinates of k are in the reciprocal axes of the conventional cell.", "The remaining notes are on the crystal's structure and ground state.", "The gap in r²SCAN is typically 20 to 30% too narrow, by our tests."], "caution": "The crystal's structure or ground state is in some doubt; see the notes after the results.", "structure": {"cell": {"a": 6.315, "b": 6.968, "c": 7.45, "alpha": 107.87, "beta": 110.14, "gamma": 104.72}, "sites": [["K", "1a", 0, 0, 0], ["K", "2i", 0.4588, 0.6648, 0.3032], ["Re", "1g", 0, 0.5, 0.5], ["C", "2i", 0.1007, 0.4022, 0.7487], ["C", "2i", 0.3259, 0.7935, 0.6712], ["O", "2i", 0.1608, 0.3643, 0.3897], ["N", "2i", 0.1549, 0.3421, 0.8808], ["N", "2i", 0.4914, 0.0521, 0.2532]], "relaxed_in": "r²SCAN", "starting_structure": "a measured one from the Crystallography Open Database"}, "values": {"r²SCAN_gap_without_the_coupling_eV": 2.84, "r²SCAN_gap_with_the_coupling_eV": 2.78, "valence_top_at": "zone-boundary point k = (0.5, 0, 0)", "conduction_bottom_at": "zone-boundary point k = (0.5, 0, 0)", "valence_spin_splitting_meV": 0, "valence_spin_splitting_coefficient_α_eV_Å": 0, "conduction_spin_splitting_meV": 0, "conduction_spin_splitting_coefficient_α_eV_Å": 0}, "ground_state": {"method": "r²SCAN", "program": "dft", "energy_above_hull_meV_per_atom": 126, "magnetic_order": "none"}, "notes_on_the_results": {"notes": ["Without the coupling, neither edge is a threefold level that lies clear of the other bands, so no split-off energy is given.", "The remaining notes are on the crystal's structure and ground state.", "Learned potentials relaxed some other structures of this formula and put them higher, and DFT didn't calculate them, so one may still be lower."]}, "run_times": {"this_property": ["r²SCAN+SOC single point with band energies (14 atoms, 36 k-points, with a search for the band edges over many further k-points): 13 s on 16 vCPUs (AMD EPYC)."]}}